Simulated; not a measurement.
{"formula": "Ag3(SeO4)F", "space_group": "P-43m", "property": "Seebeck coefficient against doping and temperature", "of": {"carriers": "electrons"}, "method": {"name": "Boltzmann equation at a constant relaxation time, on r²SCAN's bands with spin–orbit coupling", "program": "The DFT code and BoltzTraP2 26.3.1", "known_error": "In our tests on 18 doped crystals with gaps under 1 eV in r²SCAN, it missed 76 measured coefficients by 24 μV/K in the median, and nine in ten by under 100."}, "notes": ["BoltzTraP2 interpolated the bands from 65 k-points that symmetry leaves distinct, and misses further points near the edges by about 2 meV.", "Each mass is that of one parabolic band with as many electrons and the same conductivity or Seebeck coefficient. Those are of the electrons alone, and count the undoped crystal's own among them.", "While one sign of carrier conducts, the coefficient depends on how the relaxation time changes with energy, and not on its length. The second set of values has scattering in proportion to the density of states, which in doped crystals missed measurements by more, nearly always falling short, and sometimes had the wrong sign.", "The highest power factor is sought among the dopings of 10¹⁷ to 10²¹ per cm³ that give the coefficient the carriers' own sign, and leave the Fermi level within 0.5 eV of the gap.", "Doping only moves the Fermi level in the static crystal's bands, which is crude at 10²¹ per cm³. Phonon drag and polarons are left out, and whether the crystal can be so doped or so heated isn't calculated.", "The remaining notes are on the crystal's structure and ground state.", "r²SCAN puts Cu's and Ag's filled d levels too high, so such a compound's gap is typically 0.8 to 1.5 eV too narrow, and can close."], "caution": "Some of these results are doubtful; see the notes after them.", "values": {"net_doping_per_cm3": [1e+18, 1e+19, 1e+20, 1e+21], "seebeck_coefficient_microvolt_per_K": {"300 K": [-356, -171, -49, null], "600 K": [-434, -253, -93, null], "900 K": [-301, -285, -130, null]}, "seebeck_coefficient_with_scattering_by_density_of_states_microvolt_per_K": {"300 K": [-307, -131, -29, null], "600 K": [-393, -207, -61, null], "900 K": [-324, -246, -89, null]}, "conductivity_over_relaxation_time_1e18_per_ohm_m_s": {"300 K": [0.08, 0.79, 7.4, null], "600 K": [0.082, 0.77, 7.3, null], "900 K": [0.35, 0.85, 7.2, null]}, "undoped_seebeck_coefficient_microvolt_per_K": {"600 K": -412, "900 K": -292}, "undoped_seebeck_coefficient_with_scattering_by_density_of_states_microvolt_per_K": {"600 K": -520, "900 K": -335}, "undoped_conductivity_over_relaxation_time_1e18_per_ohm_m_s": {"600 K": 0.02, "900 K": 0.31}, "undoped_carriers_of_each_sign_per_cm3": {"600 K": 2.3e+17, "900 K": 3.8e+18}, "fermi_level_above_the_conduction_band_bottom_eV": {"300 K": [-0.04, 0.03, 0.22, null], "600 K": [-0.14, -0.01, 0.21, null], "900 K": [-0.14, -0.06, 0.19, null]}, "conductivity_mass_in_electron_masses": {"300 K": [0.35, 0.35, 0.38, null], "600 K": [0.36, 0.36, 0.38, null], "900 K": [0.37, 0.38, 0.39, null]}, "seebeck_mass_in_electron_masses": {"300 K": [0.34, 0.34, 0.36, null], "600 K": [0.35, 0.35, 0.36, null], "900 K": [0.35, 0.35, 0.36, null]}, "highest_power_factor_over_relaxation_time_1e10_W_per_m_K2_s": {"300 K": 2.4, "600 K": 6.7, "900 K": 12}, "doping_at_that_power_factor_per_cm3": {"300 K": 2e+19, "600 K": 5e+19, "900 K": 9e+19}, "seebeck_coefficient_at_that_power_factor_microvolt_per_K": {"300 K": -129, "600 K": -131, "900 K": -135}, "gap_of_these_bands_eV": 0.64}, "structure": {"cell": {"a": 5.101}, "sites": [["Ag", "3c", 0, 0.5, 0.5], ["Se", "1a", 0, 0, 0], ["O", "4e", 0.1874, 0.1874, 0.1874], ["F", "1b", 0.5, 0.5, 0.5]], "relaxed_in": "r²SCAN", "starting_structure": "a calculated one, made by putting other elements into a structure from the Materials Project or the Crystallography Open Database and relaxing it with the learned potential PET-OMat"}, "ground_state": {"method": "r²SCAN", "program": "dft", "energy_above_hull_meV_per_atom": 18, "magnetic_order": "none"}, "notes_on_the_results": {"notes": ["The undoped crystal's own electrons and holes change the coefficient by 10 μV/K or more up to 10¹⁸ per cm³ at 600 K and up to 10¹⁹ at 900 K, and the second set's often at heavier doping and lower temperature too. Those values hang on the gap, and on giving electrons and holes the same relaxation time. r²SCAN usually makes a gap too narrow. HSE06 gives these bands a gap of 1.97 eV.", "The bands have a gap of 0.64 eV, against a gap of 0.67 eV without spin–orbit coupling.", "Within 0.3 eV of their bottom, the conduction bands have minima at Γ (one valley).", "The undoped values hang on the gap, and the coefficient above all on the assumption that electrons and holes have the same relaxation time. At 300 K the gap is too wide for the sums to give them.", "A null Seebeck coefficient at one doping is where the Fermi level would lie over 0.5 eV beyond the gap, which wasn't calculated."]}, "run_times": {"this_property": ["r²SCAN+SOC single point with band energies, 2 runs (9 atoms, 128 k-points): 20 s (bands at 20 k-points) and 20 s (bands at 10 k-points) on 4 vCPUs.", "r²SCAN+SOC single point with band energies (9 atoms, 128 k-points, bands at 75 k-points): 14 s on 16 vCPUs (AMD EPYC).", "BoltzTraP2, band interpolation and Boltzmann transport (9 atoms, 22 bands, 65 irreducible k-points): 8 s on 4 vCPUs (AMD EPYC).", "BoltzTraP2, band interpolation and search for valleys (9 atoms, 22 bands, 65 irreducible k-points): 3 s on 4 vCPUs (AMD EPYC).", "Together these used 7.1 vCPU-minutes."]}}